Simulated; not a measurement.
{"property": "adsorption energy beyond DFT", "adsorbate": "CF2", "adsorbate_name": "difluorocarbene", "adsorbate_formula": "CF2", "surface": "bare monoclinic HfO₂(-111)", "series": ["Adsorption of CFx on bare monoclinic HfO₂(-111), changing the number of F", "Adsorption of CF2 on bare oxides, changing the oxide", "Adsorption of CF2 on bare HfO₂, changing its form and face", "Adsorption of CF2 on monoclinic HfO₂(-111), changing how the surface is ended"], "definition": "The energy of the slab with one adsorbate, less those of the relaxed clean slab and the free adsorbate, so that a negative one means binding. It has no zero-point, thermal or spin–orbit term.", "slab": "The slab was cut from the bulk crystal, with 3 trilayers, of which the lowest is held. Its back is bare and relaxed. Its cell has 72 O and 36 Hf, and one adsorbate on one side, which is 0.76 per nm².", "structures": "A value beyond DFT is from single points on r²SCAN+rVV10's lattice and structures, and not at its own minimum. The structure with the adsorbate is the lowest found in which it stays whole, from poses that learned potentials proposed. Its C is bonded to 1 Hf and 1 O of the surface.", "methods": {"RPA": "Exact exchange and the RPA's correlation on PBEsol's orbitals, with PAW, cutoffs of 570 eV for the orbitals and 200 eV for the response, and the DFT code's own corrections for that cutoff and for the mesh. It takes the whole slab, without spin, in a cell 22 Å high, with the Γ point, and the free adsorbate in a box. rSE adds renormalised single excitations.", "the functionals": "Plane-wave PAW DFT, with a dipole correction and Gaussian smearing of 0.01 eV, extrapolated to none. r²SCAN+rVV10 relaxed the slabs at a cutoff of 570 eV with the Γ point. rev-vdW-DF2, RPBE-D3, HSE06-D3 and ωB97M-V are self-consistent single points on those structures, at 510 eV (570 for ωB97M-V). D3 is the dftd3 library's, with zero damping for RPBE and Becke–Johnson damping for HSE06. The free adsorbate is in a box, at Γ. The DFT code's cutoffs are the middle of a smooth edge, and its single points have its search for lower electronic states. The slab's runs have no spin, and that with the adsorbate was tested for a magnetic state."}, "known_errors": {"beyond DFT": "This sort of face and adsorbate is unchecked against measurements. Against 13 measured energies of small molecules on bare TiO₂, RPA+rSE erred by 0.23 eV (29%) on average, nearly all by binding too strongly, which missed our marks; RPA erred by 0.06 eV (8%) on average, which met our marks; r²SCAN+rVV10 erred by 0.14 eV (18%) in the same cases. rSE can overshoot in bonds to a metal with an empty d shell. In 76 adsorptions on covalent faces, mostly weak ones (with a median of 0.4 eV), correcting a cluster to CCSD(T) moved RPA+rSE by 0.03 eV (6%) on average, and the RPA alone lay 0.09 eV (17%) from the result. In tests of convergence alone, a finer mesh or a higher response cutoff moved the RPA by 0.01 eV (1%) on average.", "the functionals": "Against 25 measured energies of small molecules on bare MgO, TiO₂ and ZnO, r²SCAN+rVV10 passed our check. It missed them by 0.12 eV on average (20% of their mean), always binding too strongly, and changes between like cases by 0.08 eV (23%). The other methods' errors in the energies were 9% in rev-vdW-DF2, 17% in RPBE-D3, 24% in HSE06-D3 and 19% in ωB97M-V. None of those adsorbates had F, so this case counts as unchecked. In 76 adsorptions of molecules on silicon and, less often, its oxide and nitride, mostly weak ones, the mean differences from our values corrected to CCSD(T) were 8% (0.05 eV) for r²SCAN+rVV10, 10% for rev-vdW-DF2, 12% for ωB97M-V, 15% for RPBE-D3 and 17% for HSE06-D3. In 70 random cases, two searches that were at least as thorough as this one differed by over 0.05 eV in five (by up to 1.2 eV, or about 50%), and in a sixth only one of them found a minimum with the molecule whole. So a lower structure is missed in a few per cent or more. In 25 cases, 1.3 to 2 times the area moved the energy by 0.02 eV on average (1%), and 0.19 at most. In 27 cases on nine crystalline faces, a slab half as thick again moved it by 0.01 eV on average (1%) and 0.08 at most, but on rutile TiO₂(110) the thickness moved it by up to 0.3 eV (12%)."}, "notes": ["In r²SCAN+rVV10 the search also met a lower product of a reaction, so the whole adsorbate is at best metastable."], "adsorption_energy_eV": {"RPA+rSE": -1.52, "RPA": -1.58, "r²SCAN+rVV10": -1.99, "rev-vdW-DF2": -1.75, "RPBE-D3": -1.48, "HSE06-D3": -2.03, "ωB97M-V": -1.8}, "agreement": "All the methods agree on the sign.", "parts_of_RPA+rSE_eV": {"without_correlation": -1.32, "RPA_correlation": -0.26, "single_excitations": 0.06}, "structure": {"about": "In Å, from the slab's nearest atom, with z along the outward normal.", "cell_ang": [[11.87, 0.0, 0.0], [-4.945, 11.033, 0.0], [0.0, 0.0, 26.0]], "adsorbate": ["C -0.93 0.32 0.98", "F -1.20 -0.81 1.71", "F -0.33 1.18 1.87"], "nearest_atoms_of_the_slab": ["O 0.00 0.00 0.00", "Hf -1.82 0.92 -0.97", "O -2.93 -1.05 -0.70", "O -0.47 2.51 -1.07", "Hf 0.92 -0.90 -1.59", "O -0.31 -2.50 -1.16", "O -2.90 2.77 -0.55", "O -0.79 0.00 -2.52", "Hf -2.35 -3.06 -1.23", "O 2.74 -0.95 -0.56"]}, "run_times": ["the RPA on PBEsol's orbitals, in the DFT code, 3 runs (3 to 111 atoms): 18 to 72 s each on one H200."]}